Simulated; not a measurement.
{"material": "amorphous Si₅₁B₃₂Ge₁₇ oxide", "family": "silicate glasses and oxynitrides", "design": {"base": "Si", "second": "Ge", "second_percent": 17, "third": "B", "third_percent": 32, "fourth": null, "fourth_percent": 0, "nitrogen": 0}, "nominal_atomic_percent": {"B": 11.27, "Ge": 5.99, "O": 64.79, "Si": 17.96}, "method": "One cell of this glass, which learned potentials quenched from the melt and DFT then relaxed. One cell's values scatter about the glass's. Springs kept the hot anions from pairing. So fast a quench leaves more disorder than a real glass has, and the composition may really crystallise or unmix. VASP then calculated the cells in r²SCAN+rVV10 at one k-point, without spin. A learned potential proposes how the ions follow a strain or a field, and directions in which it slides are pinned. That can leave one cell's modulus a fifth too high. The moduli are Voigt's averages, an upper bound. Neighbours are counted within 1.32 times the cation's usual distance to its three nearest anions, and their means are over the cations. The mean bond length averages each kind of bond's median. The formation energy is from the elements' crystals and molecules, with no correction. The electrons' responses are plain r²SCAN's. The spectrum is of independent electrons on a finer mesh, with the empty bands raised by HSE06's shift. Tauc's line is fitted where α is 30,000 to 100,000 per cm, and no gap is given where it ends well below the cells' lowest transitions. The index is at 633 nm, from ε∞ in a finite field, with that spectrum's dispersion.", "check_against_measurements": {"summary": "Against measurements on dense films and bulk glasses of oxides and oxynitrides, this method's mean error, and its root-mean-square error in a change, were: density 1% low and 5% (45 cases); Young's modulus 18% low and 21% (29 cases); index 1% high and 3% (34 cases); dielectric constant κ 3% low and 37% (76 cases); Tauc gap 13% low and 23% (31 cases, and 1 with no value). Over amorphous materials of all sorts, they were 1% high and 2% for 50 bond lengths, and 1% high and 13% for 53 coordination numbers. No formation energy or thermal conductivity was compared.", "properties": {"density": {"bar": "met", "least_change_taken_as_resolved": "12%"}, "Young's modulus": {"bar": "missed, with an error in a change of 21% (23% among films), against a bar of 11% and 64% for predicting no change", "least_change_taken_as_resolved": "26%"}, "refractive index": {"bar": "missed, with an error in a change of 4.1% among films, against a bar of 3.5% and 19% for predicting no change", "least_change_taken_as_resolved": "7%"}, "dielectric constant κ": {"bar": "missed, with an error in a change of 37% (45% among films), against a bar of 15% and 90% for predicting no change", "least_change_taken_as_resolved": "57%"}, "Tauc gap": {"bar": "missed, with an error in a change of 23%, against a bar of 9% and 39% for predicting no change", "least_change_taken_as_resolved": "26%"}, "mean bond length": {"bar": "missed, with an error in a change of 2.7% among films, against a bar of 2% and 22% for predicting no change", "least_change_taken_as_resolved": "4%"}, "mean coordination number": {"bar": "missed, with an error in a change of 13% (15% among films), against a bar of 10% and 69% for predicting no change", "least_change_taken_as_resolved": "17%"}}}, "atoms_in_the_cell": {"B": 12, "Ge": 6, "O": 66, "Si": 18}, "density_g_per_cm3": 2.348, "youngs_modulus_gpa": 43.273, "mean_coordination": 3.667, "mean_bond_length_angstrom": 1.575, "formation_energy_ev_per_atom": -2.615, "bulk_modulus_gpa": 29.211, "shear_modulus_gpa": 17.266, "failures": [], "structure_from_the_learned_potential": {"cubic_cell_side_angstrom": 11.464, "positions_angstrom": {"B": [[11.078, 0.232, 7.958], [0.877, 3.856, 1.016], [7.576, 9.465, 8.044], [2.653, 7.475, 6.372], [1.965, 5.742, 8.109], [11.02, 7.382, 0.963], [8.832, 2.226, 5.867], [4.016, 3.42, 11.121], [7.622, 1.844, 10.945], [9.857, 9.899, 8.93], [4.572, 7.415, 4.886], [10.63, 6.85, 5.598]], "Ge": [[2.533, 3.141, 8.613], [6.403, 4.026, 0.315], [1.487, 6.201, 10.796], [8.49, 3.995, 9.751], [6.238, 9.065, 0.952], [0.117, 1.568, 5.652]], "O": [[3.819, 6.906, 5.921], [5.044, 1.824, 5.723], [8.193, 5.021, 8.414], [7.594, 1.697, 5.666], [6.545, 3.574, 4.19], [10.786, 5.494, 5.792], [6.103, 4.643, 1.887], [7.785, 9.572, 0.369], [9.803, 7.581, 6.406], [4.251, 8.608, 4.276], [11.448, 6.671, 2.039], [8.555, 0.913, 11.257], [7.347, 8.332, 7.312], [0.795, 0.917, 4.193], [5.383, 8.045, 11.26], [0.904, 2.653, 8.855], [4.21, 8.911, 9.028], [5.225, 10.497, 1.157], [4.668, 11.25, 10.118], [10.291, 1.268, 8.446], [1.13, 5.625, 9.198], [3.16, 9.485, 11.353], [2.975, 0.422, 5.537], [6.584, 10.084, 8.727], [3.103, 1.402, 3.028], [9.714, 9.213, 10.096], [2.125, 8.58, 5.743], [9.863, 1.437, 5.508], [1.138, 5.298, 3.973], [10.624, 3.577, 3.807], [1.951, 6.905, 7.395], [7.782, 5.984, 6.128], [6.753, 2.29, 0.43], [7.64, 2.451, 9.694], [11.118, 1.427, 10.94], [7.805, 8.152, 4.721], [2.02, 7.756, 3.242], [3.0, 0.542, 0.608], [10.191, 10.712, 0.776], [8.833, 10.0, 8.042], [6.554, 8.156, 2.382], [2.343, 10.336, 3.592], [5.023, 4.258, 10.734], [3.057, 6.949, 10.573], [4.595, 11.142, 7.436], [8.984, 3.519, 6.343], [6.439, 3.815, 6.772], [10.177, 3.628, 9.825], [0.719, 3.232, 5.807], [11.23, 7.473, 4.547], [3.072, 2.999, 10.259], [3.331, 1.931, 7.706], [7.785, 5.924, 3.352], [0.493, 0.438, 6.938], [4.009, 2.934, 0.948], [11.042, 10.489, 8.588], [9.903, 8.144, 1.052], [1.458, 2.674, 1.416], [8.515, 3.661, 2.358], [11.001, 4.038, 1.257], [1.645, 4.824, 0.408], [5.622, 6.71, 4.437], [2.73, 4.661, 7.756], [7.841, 4.821, 11.145], [0.241, 7.325, 11.242], [10.083, 1.658, 1.901]], "Si": [[6.345, 2.729, 5.563], [6.942, 7.276, 3.661], [0.744, 6.797, 3.439], [3.93, 8.3, 10.538], [2.654, 8.897, 4.219], [10.987, 2.255, 9.542], [4.013, 0.967, 6.631], [7.249, 4.435, 3.014], [4.008, 10.862, 0.108], [2.33, 0.423, 4.068], [7.86, 4.589, 6.903], [0.091, 4.394, 4.856], [4.989, 10.346, 8.791], [2.883, 1.895, 1.498], [8.2, 7.547, 6.179], [10.068, 3.223, 2.329], [10.01, 0.826, 0.512], [9.382, 9.42, 0.197]]}}, "structure_relaxed_by_dft": {"cubic_cell_side_angstrom": 11.459, "positions_angstrom": {"B": [[11.076, 0.231, 7.955], [0.875, 3.853, 1.016], [7.565, 9.458, 8.035], [2.638, 7.483, 6.372], [1.951, 5.738, 8.09], [11.006, 7.366, 0.955], [8.835, 2.217, 5.88], [4.008, 3.442, 11.107], [7.614, 1.845, 10.923], [9.852, 9.89, 8.932], [4.576, 7.423, 4.897], [10.638, 6.843, 5.603]], "Ge": [[2.521, 3.147, 8.598], [6.392, 4.021, 0.325], [1.484, 6.188, 10.784], [8.487, 4.006, 9.754], [6.231, 9.063, 0.947], [0.124, 1.562, 5.65]], "O": [[3.816, 6.918, 5.931], [5.04, 1.833, 5.74], [8.215, 5.039, 8.415], [7.591, 1.697, 5.688], [6.56, 3.584, 4.214], [10.808, 5.487, 5.807], [6.095, 4.633, 1.903], [7.775, 9.577, 0.364], [9.812, 7.577, 6.414], [4.25, 8.614, 4.275], [11.447, 6.66, 2.031], [8.563, 0.93, 11.237], [7.347, 8.322, 7.301], [0.791, 0.924, 4.176], [5.381, 8.045, 11.245], [0.897, 2.648, 8.844], [4.195, 8.901, 9.015], [5.214, 10.494, 1.158], [4.659, 11.237, 10.108], [10.281, 1.272, 8.434], [1.13, 5.599, 9.191], [3.155, 9.473, 11.347], [2.964, 0.44, 5.527], [6.567, 10.078, 8.71], [3.107, 1.409, 3.022], [9.706, 9.199, 10.095], [2.118, 8.593, 5.735], [9.865, 1.43, 5.505], [1.146, 5.287, 3.966], [10.624, 3.568, 3.819], [1.927, 6.911, 7.388], [7.804, 5.976, 6.113], [6.737, 2.282, 0.416], [7.629, 2.464, 9.672], [11.123, 1.415, 10.933], [7.826, 8.151, 4.714], [2.021, 7.751, 3.24], [3.001, 0.55, 0.602], [10.18, 10.699, 0.777], [8.823, 9.995, 8.049], [6.55, 8.148, 2.376], [2.343, 10.339, 3.577], [5.023, 4.28, 10.728], [3.055, 6.934, 10.568], [4.577, 11.128, 7.424], [8.994, 3.511, 6.361], [6.45, 3.816, 6.795], [10.172, 3.621, 9.848], [0.741, 3.221, 5.809], [11.223, 7.457, 4.536], [3.059, 3.032, 10.245], [3.324, 1.919, 7.717], [7.789, 5.926, 3.341], [0.501, 0.433, 6.933], [4.006, 2.943, 0.94], [11.036, 10.486, 8.593], [9.884, 8.125, 1.048], [1.455, 2.671, 1.42], [8.513, 3.656, 2.368], [10.993, 4.037, 1.266], [1.646, 4.817, 0.406], [5.637, 6.725, 4.454], [2.71, 4.655, 7.717], [7.837, 4.822, 11.155], [0.228, 7.305, 11.223], [10.079, 1.656, 1.9]], "Si": [[6.343, 2.733, 5.581], [6.952, 7.28, 3.659], [0.747, 6.784, 3.428], [3.924, 8.288, 10.525], [2.651, 8.9, 4.209], [10.978, 2.25, 9.539], [4.001, 0.967, 6.63], [7.25, 4.433, 3.023], [3.999, 10.854, 0.105], [2.327, 0.431, 4.056], [7.873, 4.593, 6.908], [0.107, 4.385, 4.862], [4.973, 10.336, 8.779], [2.883, 1.902, 1.492], [8.21, 7.542, 6.176], [10.064, 3.218, 2.338], [10.01, 0.82, 0.512], [9.37, 9.407, 0.198]]}}, "run_times": ["melt and quench on the learned potential PET-MAD-S 1.6, 6 runs (97 to 102 atoms): 7,337 to 10,898 s each on 4 vCPUs (AMD EPYC).", "r²SCAN+rVV10 relaxation in VASP, 6 runs (97 to 102 atoms): 442 to 2,514 s each on 16 vCPUs (AMD EPYC, Intel Xeon).", "r²SCAN response to a field in VASP, 4 runs (97 to 102 atoms): 820 to 3,049 s each on 16 vCPUs (AMD EPYC, Intel Xeon).", "r²SCAN response to a field in VASP (again, by damped steps, as the Born charges had missed their sum rule), 2 runs (102 atoms): 1,590 to 2,656 s each on 16 vCPUs (AMD EPYC, Intel Xeon).", "r²SCAN+rVV10 force constants in VASP, 4 runs (97 to 102 atoms): 821 to 1,129 s each on 16 vCPUs (AMD EPYC, Intel Xeon).", "r²SCAN+rVV10 elastic constants in VASP, 6 runs (97 to 102 atoms): 1,428 to 2,174 s each on 16 vCPUs (AMD EPYC, Intel Xeon).", "HSE06 levels in VASP, 4 runs (97 to 102 atoms): 151 to 210 s each on 16 vCPUs (AMD EPYC, Intel Xeon).", "r²SCAN optical spectrum in VASP, 4 runs (97 to 102 atoms): 402 to 660 s each on 16 vCPUs (AMD EPYC, Intel Xeon)."]}